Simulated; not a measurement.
{"formula": "Ti2IBr2Cl", "space_group": "Pmn2_1", "property": "refractive index and optical absorption", "method": {"name": "r²SCAN+U+rVV10 by independent particles, moved to HSE06's gap, without excitons, local fields, phonons or spin–orbit coupling", "program": "dft", "known_error": "We have no test on magnets, and in our tests on 54 other crystals with direct gaps over 1.2 eV, it missed the refractive index measured below the gap by 3% on average."}, "notes": ["In a magnet one shift for all transitions is crude, and those within an ion's own shell, which colour many such crystals, are missing. Local fields would lower the index and the absorption most for light polarised perpendicular to its layers. In our tests on four layered semiconductors, that index less the one within the layers was 0.2 to 0.6 too high, so a large birefringence may be half the real one, and a small one many times too small or of the wrong sign. If p, d or f levels of I form a band edge, spin–orbit coupling mixes them, which can brighten a weak or forbidden transition, though not one that parity forbids, and can shrink the spread between polarisations.", "The onsets share the error of HSE06's gap. In our tests on 44 magnetic insulators of 3d metals, HSE06 missed the measured gap, mostly an edge of absorption, by 0.7 eV on average, and was usually too wide.", "Coordinates of k are in the reciprocal axes of the conventional cell.", "The remaining notes are on the crystal's structure and ground state.", "In our tests on five chlorides and bromides, the gap in r²SCAN with a U was up to 1.5 eV too narrow.", "r²SCAN+U+rVV10 can choose the wrong magnetic order, or give one to a crystal that really has none."], "caution": "The crystal's structure or ground state is in some doubt; see the notes after the results.", "values": {"refractive_index_at_long_wavelengths": 1.98, "electronic_permittivity": 3.94, "refractive_index_at_589_nm": 2.06, "refractive_index_at_589_nm_by_polarisation": {"along a": 2.14, "along b": 2.07, "along c": 1.98}, "birefringence_at_long_wavelengths": 0.102, "birefringence_at_589_nm": 0.161, "abbe_number": null, "onset_of_direct_absorption_at_1_per_μm_eV": 2.74, "onset_above_band_gap_eV": 0.19, "onset_of_direct_absorption_at_10_per_μm_eV": 3.76, "direct_absorption_at_589_nm_per_μm": 0, "efficiency_of_an_ideal_solar_cell_0.5_μm_thick_by_direct_absorption_percent": 6.3}, "structure": {"cell": {"a": 3.944, "b": 6.734, "c": 13.041}, "sites": [["Ti", "2a", 0, -0.09, -0.0041], ["Ti", "2a", 0, 0.5778, 0.5], ["I", "2a", 0, 0.9224, 0.6335], ["Br", "2a", 0, 0.2496, 0.3796], ["Br", "2a", 0, 0.253, 0.8843], ["Cl", "2a", 0, 0.5824, 0.0982]], "relaxed_in": "r²SCAN+U+rVV10 (U = 1.4 eV on Ti)", "starting_structure": "a calculated one from the Open Quantum Materials Database"}, "ground_state": {"method": "r²SCAN+U+rVV10", "program": "dft", "energy_above_hull_meV_per_atom": 16, "magnetic_order": "antiferromagnetic"}, "notes_on_the_results": {"notes": ["Every transition is moved up by 0.54 eV, which makes the least direct gap 2.74 eV, as in HSE06. The band gap in HSE06 is 2.56 eV, and without phonons nothing is absorbed between the two.", "The transition across r²SCAN+U+rVV10's least direct gap, at a point near k = (0.39, 0.5, 0), is weak: its Kane energy 2|p|²/m is 0.01 eV, as a mean over polarisations (0.04 along a, 0.00 along b and 0.00 along c). No transition at that point up to 3.0 eV higher has a mean Kane energy of 1 eV.", "Some polarisation reaches 1 per μm at 2.74 eV, and at 3.63 eV all of them do, a spread of 0.89 eV. By axis, it is first reached at 2.74 eV along a, 2.82 eV along b and 3.63 eV along c. In between, the strongest absorption falls back to 0.01 per μm, at 3.36 eV.", "Up to 10 eV, the mean ε₂, smoothed by 0.1 eV, has 5 peaks, of which the lowest in energy and the most prominent are 0.85 at 2.9 eV, 1.0 at 3.8 eV, 5.3 at 7.2 eV and 5.2 at 9.6 eV.", "The mean index rises by 0.0924 from 656 to 486 nm, for an Abbe number of 11.5, which doesn't count, since the crystal absorbs at or near those wavelengths.", "Sunlight (AM1.5G) offers 5.5 mA/cm² above the band gap of 2.56 eV, of which a film 500 nm thick on a mirror, with no reflection at its front, absorbs 3.1 by direct transitions. With only the radiative loss of a perfect absorber with that gap, a film's efficiency would be 6.3%.", "The remaining notes are on the crystal's structure and ground state.", "The crystal's relaxation moved far from the starting structure."]}, "run_times": {"this_property": ["HSE06 single point with band energies, 2 runs (12 atoms, 30 k-points, bands at 7 k-points, spin-polarised): 46 to 86 s each on 16 vCPUs.", "PBEsol+U single point, 2 runs (12 atoms, 8 k-points, spin-polarised): 18 to 21 s each on 4 vCPUs (Intel Xeon).", "PBEsol+U search for the lowest filling of the orbitals (12 atoms, 8 k-points, spin-polarised, light settings): 64 s on 4 vCPUs (Intel Xeon).", "r²SCAN+U+rVV10 single point with independent-particle optics (12 atoms, 112 k-points, 56-point k-mesh for the optics, 144 bands, k·p interpolation between the k-points, spin-polarised): 93 s on 16 vCPUs (Intel Xeon).", "r²SCAN+U+rVV10 single point with independent-particle optics (12 atoms, 112 k-points, 1 k-point for the optics, 43 empty bands, spin-polarised): 2.9 min on 16 vCPUs (Intel Xeon).", "Together these used 1.9 vCPU-hours."]}}